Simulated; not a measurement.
{"case": "Li as an interstitial at the interface of GaP on Si(001)", "method": "The results below are calculated by density functional theory, and not measured. Each follows the name of its functional. The learned potential PET-MAD relaxed 106 starting structures. From its lowest, the roomiest holes and displacements of the best, r²SCAN in our DFT code (PAW, 500 eV, Gaussian smearing of 0.1 eV) relaxed 32 to 0.02 eV/Å on a shifted 3×3 k-mesh, and gave the listed sites' values on 7×7. The cell keeps the clean superlattice's size. HSE06, also in our DFT code, ran on the whole cell at r²SCAN's structures. Its value is its difference from r²SCAN on 3×3, added to r²SCAN's. Taking that on 2×2 instead moves the energies and shifts that are given by up to 0.01 eV. Band edges are the bulk crystal's in the same functional, placed in the cell by the potential at its atoms. For the lower density, only each region's lowest site, and any undistorted rival of a distorted one, were relaxed again by r²SCAN in a wider cell, with spin where they had it and values on 4×4. The meshes leave a change of under about 0.03 eV between the densities unresolved. A site has spin only where a moment is given. Nothing has spin–orbit coupling.", "check_against_measurements": "Eight partition energies, of B, P and As between Si or Ge and SiGe and of Be and Zn at junctions on GaAs and InP, were compared with values worked out from measured concentrations, after scaling to the measured alloy where that differed. r²SCAN had the preferred side right in all eight and missed them by 0.05 eV (root mean square), and HSE06 by 0.07 eV, against 0.12 eV for guessing no preference. Arsenic was tested only against Ge, and the values on Si are means over two ordered alloys, of which that with 25% Ge gave P no preference. No measurement tested the segregation energies to the interface itself, the shifts, the offsets, any interstitial, any other dopant or host, or any other sort of junction.", "numerical_checks": "In 13 cases at such junctions, r²SCAN single points in VASP came within 0.02 eV of our DFT code's for one segregation energy each and any shift, and a finer k-mesh moved those by up to 0.02 eV. A longer search found no lower site for that energy. In eight more, with Li, Na, Cu, Br, Tl, Pb, Sc and Cd, r²SCAN in VASP came within 0.03 eV.", "limits": "This is one ordered interface at 0 K, with one dopant atom in each cell. It has no steps, dislocations, vacancies, clusters or second phases, which can dominate a real sample, and nothing tests whether so much of the dopant would dissolve.", "interface": "Calculated figures here are r²SCAN's, unless another method is named. The cell is a coherent (001) superlattice of 27 Å of Si and 27 Å of GaP, in the diamond and zinc-blende structures, at r²SCAN's lattice constant of Si (a = 5.444 Å). The GaP is compressed by 0.1% in the plane. Each interface has one plane of Si and Ga in a chequered pattern, between a plane of Si and one of P, which keeps it neutral. The atoms and the period were relaxed in r²SCAN from the ideal lattice's sites. No other arrangement was tried, and there are no dislocations.", "definitions": "The segregation energy is that of the cell with Li on the lowest site found at the interface, less that with it on the lowest found in one side's interior, both as an interstitial. It is negative where the dopant prefers the interface, which reaches from about 3.4 Å under the boundary to 3.4 Å over it. The boundary is the height at which Si, below, meets GaP. The energies in sites count from that lowest site at the interface. Every cell is neutral and has one dopant, so in an interior too the dopants form a sheet. Its carriers can pass to the other side, 1 to 2 nm away, so that reference isn't a bulk crystal's at a set Fermi level. The shift is the rise that the dopant gives to the bands of GaP against those of Si, from the electrostatic potential at each side's deep atoms, followed along its slope to the boundary. Only one of the cell's two interfaces is doped. An offset is the edge of GaP less that of Si. Li was also tried in place of Si, with DFT only where the potential put that near the lowest. Sites that replace different atoms are compared at the chemical potentials that the crystals Si and GaP set. It wasn't tried in place of Ga or P, where it may lie lower.", "dopant_density_in_1e14_per_cm2": 1.69, "segregation_energy_eV": {"from the interior of Si": {"r2SCAN": 0.02, "HSE06": 0.01}, "from the interior of GaP": {"r2SCAN": -0.36, "HSE06": -0.37}}, "band_offset_shift_eV": {"r2SCAN": null, "HSE06": null}, "lowest_site_at_the_interface": {"relaxed_in": "r2SCAN", "place": "the interface", "sort": "as an interstitial", "height_over_the_boundary_A": -2.7, "neighbours": "9 Si at 2.44 to 2.80 Å and 1 Ga at 2.70 Å"}, "partition_energy_eV": {"inside GaP less inside Si": {"r2SCAN": 0.37, "HSE06": 0.38}}, "band_offsets_eV": {"r2SCAN": {"clean": {"valence": -0.71, "conduction": 0.36}}, "HSE06": {"clean": {"valence": -0.76, "conduction": 0.32}}}, "at_a_lower_density_in_r2SCAN": {"dopant_density_in_1e14_per_cm2": 0.84, "segregation_energy_eV": {"from the interior of Si": 0.02, "from the interior of GaP": -0.35}, "band_offset_shift_eV": null, "neighbours_at_the_interface": "9 Si at 2.44 to 2.77 Å and 1 Ga at 2.69 Å"}, "sites": [{"relaxed_in": "r2SCAN", "place": "the interior of Si", "sort": "as an interstitial", "height_over_the_boundary_A": -14.9, "neighbours": "10 Si at 2.44 to 2.76 Å", "counts_as_the_interface": false, "energy_eV": {"r2SCAN": -0.02}}, {"relaxed_in": "r2SCAN", "place": "the interior of Si", "sort": "as an interstitial", "height_over_the_boundary_A": -13.6, "neighbours": "10 Si at 2.44 to 2.76 Å", "counts_as_the_interface": false, "energy_eV": {"r2SCAN": -0.02, "HSE06": -0.01}}, {"relaxed_in": "r2SCAN", "place": "the interface", "sort": "as an interstitial", "height_over_the_boundary_A": -4.1, "neighbours": "10 Si at 2.43 to 2.76 Å", "counts_as_the_interface": true, "energy_eV": {"r2SCAN": 0.02}, "band_offset_shift_eV": {"r2SCAN": null}}, {"relaxed_in": "r2SCAN", "place": "the interface", "sort": "as an interstitial", "height_over_the_boundary_A": -2.7, "neighbours": "10 Si at 2.43 to 2.78 Å", "counts_as_the_interface": true, "energy_eV": {"r2SCAN": 0.01, "HSE06": 0.02}, "band_offset_shift_eV": {"r2SCAN": null, "HSE06": null}}, {"relaxed_in": "r2SCAN", "place": "the interface", "sort": "as an interstitial", "height_over_the_boundary_A": -2.7, "neighbours": "9 Si at 2.44 to 2.80 Å and 1 Ga at 2.70 Å", "counts_as_the_interface": true, "energy_eV": {"r2SCAN": 0.0, "HSE06": 0.0}, "band_offset_shift_eV": {"r2SCAN": null, "HSE06": null}}, {"relaxed_in": "r2SCAN", "place": "the interface", "sort": "as an interstitial", "height_over_the_boundary_A": 0.0, "neighbours": "2 P at 2.39 to 2.40 Å, 5 Si at 2.43 to 2.76 Å and 3 Ga at 2.76 to 2.80 Å", "counts_as_the_interface": true, "energy_eV": {"r2SCAN": 0.09}, "band_offset_shift_eV": {"r2SCAN": null}}, {"relaxed_in": "r2SCAN", "place": "the interior of GaP", "sort": "as an interstitial", "height_over_the_boundary_A": 13.6, "neighbours": "4 P at 2.40 Å and 6 Ga at 2.78 to 2.81 Å", "counts_as_the_interface": false, "energy_eV": {"r2SCAN": 0.36, "HSE06": 0.37}}], "change_in_an_electrons_potential_energy": {"about": "In r²SCAN, with the dopant on that lowest site: the median over the other atoms in slices of 4 Å, against the deep atoms of Si.", "height_over_the_boundary_A": [-25, -22, -18, -14, -10, -5, -2, 2, 5, 10, 14, 18, 22, 26], "eV": [0.0, 0.02, 0.03, 0.01, -0.07, -0.26, -0.43, -0.28, -0.19, -0.15, -0.11, -0.08, -0.05, -0.02]}, "why_null": ["For r²SCAN's shift, HSE06's shift, the lower density's shift and a shift in sites: the doped cell has a partly filled band or bent bands, so that the shift depends on where it's read."], "structures": {"about": "Cartesian positions in Å, both relaxed in r²SCAN. The doped one has the lowest site at the interface, and began from PET-MAD's relaxed structure. Atoms count from 1.", "cell": [[7.6995, 0.0, 0.0], [0.0, 7.6995, 0.0], [0.0, 0.0, 54.4692]], "boundary_z": 26.53, "clean": ["Si 1.954 0.000 0.697", "Si 5.804 3.850 0.697", "Si 5.744 0.000 0.697", "Si 1.895 3.850 0.697", "Si 1.924 1.925 2.053", "Si 5.774 5.775 2.053", "Si 1.924 5.775 2.053", "Si 5.774 1.925 2.053", "Si 3.849 1.946 3.414", "Si -0.001 5.796 3.414", "Si 3.849 5.754 3.414", "Si -0.001 1.904 3.415", "Si -0.001 0.000 4.793", "Si 3.849 3.850 4.792", "Si 3.849 0.000 4.757", "Si -0.001 3.850 4.757", "Si 1.932 0.000 6.136", "Si 5.782 3.850 6.136", "Si 5.766 0.000 6.136", "Si 1.917 3.850 6.136", "Si 1.924 1.925 7.497", "Si 5.774 5.775 7.497", "Si 1.924 5.775 7.497", "Si 5.774 1.925 7.497", "Si 3.849 1.928 8.858", "Si -0.001 5.778 8.858", "Si 3.849 5.772 8.858", "Si -0.001 1.922 8.857", "Si -0.001 0.000 10.221", "Si 3.849 3.850 10.221", "Si 3.849 0.000 10.216", "Si -0.001 3.850 10.216", "Si 1.925 0.000 11.580", "Si 5.775 3.850 11.580", "Si 5.773 0.000 11.580", "Si 1.923 3.850 11.580", "Si 1.924 1.925 12.941", "Si 5.774 5.775 12.941", "Si 1.924 5.775 12.941", "Si 5.774 1.925 12.941", "Si 3.849 1.924 14.302", "Si -0.001 5.774 14.302", "Si 3.849 5.775 14.302", "Si -0.001 1.926 14.302", "Si -0.001 0.000 15.661", "Si 3.849 3.850 15.661", "Si 3.848 0.000 15.665", "Si -0.001 3.850 15.665", "Si 1.921 0.000 17.024", "Si 5.771 3.850 17.024", "Si 5.776 0.000 17.024", "Si 1.927 3.850 17.024", "Si 1.924 1.925 18.385", "Si 5.774 5.775 18.385", "Si 1.924 5.775 18.385", "Si 5.773 1.925 18.385", "Si 3.849 1.917 19.746", "Si -0.001 5.767 19.746", "Si 3.849 5.783 19.746", "Si -0.001 1.933 19.746", "Si -0.001 0.000 21.089", "Si 3.849 3.850 21.089", "Si 3.849 0.000 21.125", "Si -0.001 3.850 21.125", "Si 1.903 0.000 22.467", "Si 5.753 3.850 22.467", "Si 5.795 0.000 22.467", "Si 1.945 3.850 22.467", "Si 1.924 1.925 23.829", "Si 5.774 5.774 23.829", "Si 1.924 5.775 23.829", "Si 5.774 1.925 23.829", "Si 3.849 1.894 25.184", "Si 0.000 5.745 25.184", "Si 3.849 5.803 25.184", "Si -0.001 1.954 25.185", "Ga -0.001 0.000 26.506", "Ga 3.849 3.849 26.506", "Si 3.849 -0.001 26.549", "Si 0.000 3.850 26.549", "P 1.971 0.000 27.891", "P 5.821 3.850 27.890", "P 5.727 0.000 27.891", "P 1.877 3.849 27.891", "Ga 1.924 1.924 29.258", "Ga 5.774 5.775 29.259", "Ga 1.925 5.774 29.259", "Ga 5.774 1.925 29.258", "P 3.849 1.945 30.623", "P 0.000 5.795 30.623", "P 3.850 5.754 30.623", "P -0.001 1.904 30.623", "Ga 0.000 0.000 32.006", "Ga 3.849 3.850 32.006", "Ga 3.849 0.000 31.971", "Ga 0.000 3.850 31.971", "P 1.932 0.000 33.353", "P 5.782 3.850 33.353", "P 5.767 0.000 33.353", "P 1.917 3.850 33.353", "Ga 1.925 1.925 34.718", "Ga 5.774 5.775 34.718", "Ga 1.925 5.775 34.718", "Ga 5.774 1.925 34.718", "P 3.850 1.927 36.082", "P 0.000 5.777 36.082", "P 3.849 5.773 36.082", "P 0.000 1.923 36.082", "Ga 0.000 0.000 37.448", "Ga 3.849 3.850 37.448", "Ga 3.850 0.000 37.445", "Ga 0.000 3.850 37.445", "P 1.925 0.000 38.811", "P 5.775 3.850 38.811", "P 5.774 0.000 38.811", "P 1.924 3.850 38.811", "Ga 1.924 1.925 40.176", "Ga 5.774 5.775 40.176", "Ga 1.924 5.775 40.176", "Ga 5.774 1.925 40.176", "P 3.849 1.925 41.540", "P 0.000 5.774 41.540", "P 3.849 5.775 41.540", "P 0.000 1.926 41.540", "Ga -0.001 0.000 42.903", "Ga 3.849 3.850 42.903", "Ga 3.849 0.000 42.906", "Ga 0.000 3.850 42.906", "P 1.922 0.000 44.269", "P 5.772 3.850 44.269", "P 5.776 0.000 44.269", "P 1.926 3.850 44.269", "Ga 1.924 1.925 45.634", "Ga 5.774 5.775 45.634", "Ga 1.924 5.775 45.634", "Ga 5.774 1.925 45.634", "P 3.849 1.918 46.998", "P -0.001 5.767 46.998", "P 3.849 5.783 46.998", "P -0.001 1.933 46.998", "Ga 0.000 0.000 48.345", "Ga 3.849 3.850 48.345", "Ga 3.849 0.000 48.380", "Ga -0.001 3.850 48.380", "P 1.904 0.000 49.728", "P 5.753 3.850 49.728", "P 5.794 0.000 49.728", "P 1.945 3.850 49.728", "Ga 1.924 1.925 51.093", "Ga 5.774 5.775 51.093", "Ga 1.924 5.775 51.093", "Ga 5.774 1.925 51.092", "P 3.849 1.878 52.460", "P -0.001 5.728 52.461", "P 3.849 5.822 52.461", "P -0.001 1.972 52.460", "Ga -0.001 0.001 53.845", "Ga 3.849 3.850 53.845", "Si 3.849 0.000 53.802", "Si -0.001 3.850 53.802"], "doped": ["Si 2.028 0.055 0.690", "Si 5.878 3.905 0.690", "Si 5.818 0.055 0.690", "Si 1.968 3.905 0.690", "Si 1.998 1.980 2.044", "Si 5.848 5.830 2.044", "Si 1.998 5.830 2.044", "Si 5.848 1.980 2.044", "Si 3.923 2.001 3.404", "Si 0.073 5.851 3.404", "Si 3.923 5.809 3.404", "Si 0.073 1.959 3.404", "Si 0.073 0.055 4.780", "Si 3.923 3.905 4.780", "Si 3.923 0.055 4.744", "Si 0.073 3.905 4.745", "Si 2.006 0.055 6.121", "Si 5.856 3.905 6.122", "Si 5.840 0.055 6.121", "Si 1.990 3.905 6.122", "Si 1.998 1.980 7.481", "Si 5.848 5.830 7.481", "Si 1.998 5.830 7.481", "Si 5.848 1.980 7.481", "Si 3.923 1.983 8.840", "Si 0.073 5.833 8.839", "Si 3.923 5.827 8.840", "Si 0.073 1.977 8.839", "Si 0.073 0.055 10.201", "Si 3.923 3.905 10.202", "Si 3.923 0.055 10.197", "Si 0.073 3.905 10.195", "Si 1.999 0.055 11.558", "Si 5.850 3.905 11.557", "Si 5.847 0.055 11.558", "Si 1.996 3.905 11.557", "Si 1.997 1.980 12.917", "Si 5.849 5.829 12.917", "Si 1.997 5.829 12.917", "Si 5.849 1.980 12.917", "Si 3.923 1.981 14.274", "Si 0.073 5.829 14.278", "Si 3.923 5.828 14.274", "Si 0.073 1.980 14.278", "Si 0.073 0.055 15.636", "Si 3.923 3.905 15.634", "Si 3.923 0.055 15.631", "Si 0.073 3.904 15.640", "Si 2.000 0.054 16.991", "Si 5.845 3.904 16.996", "Si 5.846 0.054 16.991", "Si 2.001 3.904 16.996", "Si 2.005 1.977 18.354", "Si 5.841 5.831 18.354", "Si 2.005 5.831 18.354", "Si 5.841 1.977 18.354", "Si 3.923 1.967 19.725", "Si 0.073 5.848 19.702", "Si 3.923 5.842 19.726", "Si 0.073 1.961 19.702", "Si 0.073 0.055 21.081", "Si 3.923 3.904 21.063", "Si 3.923 0.055 21.104", "Si 0.073 3.905 21.027", "Si 1.984 0.055 22.450", "Si 5.887 3.904 22.416", "Si 5.861 0.054 22.451", "Si 1.959 3.904 22.416", "Si 1.985 1.965 23.838", "Si 5.862 5.843 23.838", "Si 1.985 5.843 23.838", "Si 5.862 1.965 23.839", "Si 3.924 1.894 25.239", "Si 0.074 5.796 25.212", "Si 3.923 5.915 25.238", "Si 0.074 2.012 25.212", "Ga 0.073 0.054 26.529", "Ga 3.923 3.904 26.558", "Si 3.923 0.055 26.646", "Si 0.074 3.904 26.572", "P 2.030 0.054 27.945", "P 5.899 3.904 27.924", "P 5.816 0.054 27.945", "P 1.948 3.904 27.925", "Ga 1.997 1.986 29.310", "Ga 5.849 5.823 29.310", "Ga 1.997 5.823 29.310", "Ga 5.849 1.986 29.310", "P 3.923 2.001 30.662", "P 0.073 5.845 30.664", "P 3.923 5.807 30.662", "P 0.073 1.964 30.664", "Ga 0.073 0.054 32.044", "Ga 3.923 3.904 32.048", "Ga 3.923 0.055 32.011", "Ga 0.073 3.904 32.018", "P 2.005 0.055 33.387", "P 5.854 3.904 33.391", "P 5.840 0.054 33.387", "P 1.991 3.904 33.391", "Ga 1.998 1.978 34.754", "Ga 5.847 5.830 34.754", "Ga 1.998 5.830 34.754", "Ga 5.847 1.978 34.754", "P 3.923 1.981 36.113", "P 0.073 5.832 36.113", "P 3.923 5.828 36.113", "P 0.073 1.977 36.113", "Ga 0.073 0.054 37.479", "Ga 3.922 3.904 37.478", "Ga 3.922 0.055 37.476", "Ga 0.073 3.904 37.475", "P 1.998 0.054 38.837", "P 5.848 3.904 38.836", "P 5.847 0.054 38.837", "P 1.997 3.904 38.836", "Ga 1.997 1.979 40.200", "Ga 5.847 5.829 40.200", "Ga 1.997 5.829 40.200", "Ga 5.847 1.980 40.200", "P 3.922 1.979 41.560", "P 0.073 5.828 41.560", "P 3.922 5.830 41.560", "P 0.073 1.980 41.560", "Ga 0.073 0.054 42.922", "Ga 3.922 3.904 42.922", "Ga 3.922 0.054 42.925", "Ga 0.073 3.904 42.925", "P 1.995 0.054 44.283", "P 5.845 3.904 44.283", "P 5.849 0.054 44.283", "P 2.000 3.904 44.283", "Ga 1.998 1.979 45.647", "Ga 5.847 5.829 45.647", "Ga 1.998 5.829 45.647", "Ga 5.847 1.979 45.647", "P 3.922 1.972 47.007", "P 0.073 5.822 47.007", "P 3.922 5.837 47.007", "P 0.073 1.987 47.007", "Ga 0.073 0.055 48.352", "Ga 3.923 3.904 48.352", "Ga 3.923 0.055 48.388", "Ga 0.073 3.904 48.388", "P 1.977 0.055 49.731", "P 5.827 3.905 49.731", "P 5.868 0.055 49.731", "P 2.018 3.905 49.731", "Ga 1.998 1.980 51.094", "Ga 5.848 5.829 51.094", "Ga 1.998 5.829 51.094", "Ga 5.848 1.980 51.094", "P 3.923 1.933 52.458", "P 0.073 5.783 52.457", "P 3.923 5.876 52.458", "P 0.073 2.027 52.457", "Ga 0.073 0.055 53.841", "Ga 3.923 3.905 53.841", "Si 3.923 0.055 53.797", "Si 0.073 3.905 53.797", "Li 3.923 3.905 23.862"]}, "run_times": ["r²SCAN relaxation in our DFT code, 37 runs (160 to 321 atoms): 74 to 486 s each on 16 vCPUs (AMD EPYC).", "search of the dopant's sites with the learned potential PET-MAD (160 atoms): 348 s on 16 vCPUs (AMD EPYC).", "r²SCAN single point in our DFT code, 24 runs (160 to 161 atoms): 34 to 487 s each on 16 vCPUs (AMD EPYC, Intel Xeon).", "run in our DFT code that needed a larger machine (160 atoms): 222 s on 16 vCPUs (AMD EPYC).", "HSE06 single point in our DFT code (160 atoms): 172 s on 60 vCPUs (Intel Xeon).", "HSE06 single point in our DFT code, 4 runs (161 atoms): 177 to 225 s each on 32 vCPUs (AMD EPYC).", "HSE06 single point in our DFT code, 5 runs (160 to 161 atoms): 110 to 185 s each on 16 vCPUs (AMD EPYC, Intel Xeon).", "HSE06 single point in our DFT code, 3 runs (160 to 161 atoms): 1,006 to 1,526 s each on 60 vCPUs (AMD EPYC, Intel Xeon).", "r²SCAN single point in our DFT code (320 atoms): 264 s on 60 vCPUs (Intel Xeon).", "r²SCAN single point in our DFT code, 3 runs (321 atoms): 365 to 408 s each on 32 vCPUs (AMD EPYC).", "r²SCAN band edges of a bulk crystal in our DFT code, 4 runs (2 atoms): 4 to 9 s each on 16 vCPUs (AMD EPYC).", "HSE06 band edges of a bulk crystal in our DFT code, 2 runs (2 atoms): 6 to 13 s each on 16 vCPUs (AMD EPYC)."]}